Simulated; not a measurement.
{"formula": "Li2O2", "space_group": "C2/m", "property": "band gap", "method": {"name": "HSE06, without phonons or spin–orbit coupling, but for the values that name the coupling", "program": "dft"}, "notes": ["Coordinates of k are in the reciprocal axes of the conventional cell."], "caution": "The crystal's structure or ground state is in some doubt; see the notes after the results.", "values": {"band_gap_eV": 4.9, "gap_type": "indirect", "valence_top_at": "zone-boundary point k = (1, 0, 0)", "conduction_bottom_at": "zone-boundary point k = (0, 0, 0.5)", "least_direct_gap_eV": 5.12, "least_direct_gap_at": "zone-boundary point k = (0, 0, 0.5)", "band_gap_with_spin_orbit_eV": 4.9}, "measured": ["Measured on Li2O2 (P63/mmc): optical gap 3.0 eV (powder, 295 K, UV/Vis diffuse reflectance)."], "structure": {"cell": {"a": 5.631, "b": 3.473, "c": 3.885, "beta": 112.48}, "sites": [["Li", "4i", 0.2167, 0, 0.2509], ["O", "4i", 0.1133, 0, 0.6837]], "relaxed_in": "r²SCAN", "starting_structure": "a calculated one from the Alexandria database"}, "ground_state": {"method": "r²SCAN", "program": "dft", "energy_above_hull_meV_per_atom": 22, "band_gap_eV": 3.28, "magnetic_order": "none"}, "notes_on_the_results": {"notes": ["Spin–orbit coupling doesn't change the gap in r²SCAN on this structure, and so is taken not to change HSE06's.", "The remaining notes are on the crystal's structure and ground state.", "The crystal lies 22 meV per atom above another structure of this formula, one from the Materials Project in space group P6_3/mmc."], "on_the_method": {"known_error": "In our tests on crystals other than halides to which it gave 4 to 6 eV, HSE06 missed 14 measured band gaps by 0.4 eV on average, nearly always too narrow, and 28 edges of absorption by as much, either way."}}, "run_times": {"this_property": ["HSE06 single point with band energies (4 atoms, 144 k-points, bands at 4 k-points): 4 s on 16 vCPUs (AMD EPYC).", "r²SCAN+SOC single point with band energies (4 atoms, 245 k-points, with a search for the band edges over many further k-points): 9 s on 4 vCPUs (AMD EPYC).", "Together these used 1.7 vCPU-minutes.", "Of these, the runs added for a study of the band edges with spin–orbit coupling (methods run: r²SCAN+SOC) used 36 vCPU-seconds.", "A calculation may also rest on runs that weren't added for it."]}}